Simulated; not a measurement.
{"formula": "RbNaTeBr6", "space_group": "P312", "property": "band gap", "method": {"name": "HSE06, without phonons or spin–orbit coupling, but for the values that name the coupling", "program": "dft", "known_error": "In our tests on 150 semiconductors to which it gave 1 to 4 eV, HSE06 missed the measured gap by 0.3 eV on average, and was up to about 1 eV too narrow in ionic ones."}, "notes": ["HSE06's band edges were sought on its k-mesh, at points where the ground state's bands lie at or near their edges, and where its own levels pointed to a narrower gap. So a place that symmetry doesn't fix is usually taken from those bands, and is only rough.", "The change that spin–orbit coupling makes to the gap is from HSE06 made self-consistent with it.", "In our tests on 16 gaps under 4 eV, HSE06 with the coupling was 0.2 eV narrower than measured on average, and it can be 1 eV narrower in an ionic crystal.", "Coordinates of k are in the reciprocal axes of the conventional cell."], "structure": {"cell": {"a": 7.349, "c": 7.115}, "sites": [["Rb", "1a", 0, 0, 0], ["Na", "1d", "1/3", "2/3", 0.5], ["Te", "1f", "2/3", "1/3", 0.5], ["Br", "6l", 0.382, 0.0201, 0.7245]], "relaxed_in": "r²SCAN+rVV10", "starting_structure": "a calculated one from the Alexandria database"}, "values": {"band_gap_eV": 3.25, "gap_type": "indirect, but nearly direct", "valence_top_at": "A", "conduction_bottom_at": "near k = (0.33, 0.33, 0.25)", "least_direct_gap_eV": 3.27, "least_direct_gap_at": "near k = (0.33, 0.33, 0.25)", "band_gap_with_spin_orbit_eV": 2.89, "least_direct_gap_with_spin_orbit_eV": 2.91}, "ground_state": {"method": "r²SCAN+rVV10", "program": "dft", "energy_above_hull_meV_per_atom": 55, "band_gap_eV": 2.8, "band_gap_with_spin_orbit_eV": 2.45, "magnetic_order": "none"}, "run_times": {"this_property": ["HSE06 single point with band energies, 2 runs (9 atoms): 15 s (12 k-points, bands at 3 k-points) and 39 s (36 k-points, bands at 4 k-points) on 16 vCPUs.", "HSE06+SOC single point with band energies (9 atoms, 12 k-points, bands at 3 k-points): 2.7 min on 16 vCPUs (Intel Xeon).", "Together these used 58 vCPU-minutes."]}}